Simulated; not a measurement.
{"formula": "AgBiF4", "space_group": "I4_1md", "property": "spin–orbit splittings at the band edges", "method": {"name": "r²SCAN with spin–orbit coupling", "program": "dft", "known_error": "In our tests on 11 semiconductors with no atom heavier than tellurium, r²SCAN's split-off energies were typically 5% under the measured ones (in Carrier and Wei, arXiv:cond-mat/0403409), while its gaps are usually too narrow, and its spin splittings have had only one test against measurement (Sakano et al., arXiv:1205.3005)."}, "notes": ["The bands, and so the gap, were made self-consistent with spin–orbit coupling, with no atom moved.", "Coordinates of k are in the reciprocal axes of the conventional cell.", "The remaining notes are on the crystal's structure and ground state.", "r²SCAN puts Cu's and Ag's filled d levels too high, so such a compound's gap is typically 1 to 2 eV too narrow, and can close.", "With spin–orbit coupling a gap in r²SCAN is usually too narrow, so it needn't be nearer the real one than the gap without."], "caution": "The crystal's structure or ground state is in some doubt; see the notes after the results.", "structure": {"cell": {"a": 7.656, "c": 7.494}, "sites": [["Ag", "4a", 0, 0, 0], ["Bi", "4a", 0, 0, 0.4922], ["F", "8b", 0, 0.1878, 0.2765], ["F", "8b", 0, 0.2035, 0.7362]], "relaxed_in": "r²SCAN", "starting_structure": "a calculated one from the Alexandria database"}, "values": {"r²SCAN_gap_without_the_coupling_eV": 3.48, "r²SCAN_gap_with_the_coupling_eV": 2.8, "valence_top_at": "near k = (0.5, 0, 0)", "conduction_bottom_at": "near k = (0.27, 0.27, 0)", "valence_spin_splitting_meV": 20, "conduction_spin_splitting_meV": 830}, "ground_state": {"method": "r²SCAN", "program": "dft", "energy_above_hull_meV_per_atom": 92, "magnetic_order": "none"}, "notes_on_the_results": {"notes": ["Without the coupling, neither edge is a threefold level that lies clear of the other bands, so no split-off energy is given.", "Spins at the valence edge: the band's two branches lie 20 meV apart. The edge is a valley away from the k-points at which time reversal makes them meet, so it has no linear coefficient.", "Spins at the conduction edge: the next level's spin isn't opposed to the edge's. The edge and the nearest level with an opposed spin lie 831 meV apart. The edge is a valley away from the k-points at which time reversal makes them meet, so it has no linear coefficient. Of such points the band comes nearest to the edge at Γ, 215 meV higher, near which its branches part by 2αk, with α of 1.07 eV Å across [0 0 1] and next to nothing along it.", "The remaining notes are on the crystal's structure and ground state.", "Another structure of this formula, one from Alexandria in space group P4/mmm, lies 73 meV per atom below the crystal."]}, "run_times": {"this_property": ["r²SCAN+SOC single point with band energies (12 atoms, 45 k-points, with a search for the band edges over many further k-points): 46 s on 16 vCPUs (AMD EPYC)."]}}